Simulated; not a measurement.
{"formula": "SrCa(CO3)2", "space_group": "Pmc2_1", "property": "point defect", "of": {"defect": "La on Sr's site"}, "method": {"name": "r²SCAN supercell at one k-point, searched from several starting structures in PBEsol, corrected for its size, and set against HSE06's band edges", "program": "VASP 6.6.1, with our DFT code for the band edges and the permittivity, and pydefect 0.10.1 for the correction", "known_error": "Twenty donors' levels were 0.15 eV from measured ones on average, but the seven deeper than 0.1 eV were 0.4 off and the worst 1.4; formation energies were 0.5 eV off for Schottky and Frenkel pairs, nearly all in halides, and a like calculation of neutral oxygen vacancies was 0.8 eV off."}, "notes": ["Charges from +1 to −1 were calculated, in a supercell of 80 atoms whose images lie 10.5 Å apart. There, at one mean-value k-point, away from Γ, VASP relaxed eleven defect structures with PBEsol, and then, with r²SCAN, the best at each charge that the defect held. A relaxation stops, often at its first step in the second functional, once it is predicted to gain under 4 meV more in the first or 8 meV in the second, and that gain is counted. One that runs out of steps may have up to 50 meV left. The size correction (after Kumagai and Oba) uses a static permittivity of 6.3 to 9.4 by axis.", "Where La has a partly filled d or f shell, its levels are less sure, since r²SCAN misplaces such a shell.", "This La has its usual valence at a charge of +1, so at −1 the last electrons may be trapped on the host's atoms beside it. Only the nearest neighbours are listed, so longer bonds may be left out. HSE06 often makes so wide a gap too narrow, by a few tenths of an eV or, in the widest, by over 2 eV, so levels may lie further from one edge or both than is given, and one just inside the true gap may be missed. The edges' error also passes into the formation energies of charged states, and of those with a shallow or localised carrier.", "The remaining notes are on the crystal's structure and ground state.", "The gap in r²SCAN is typically 20 to 30% too narrow, by our tests."], "values": {"host_band_gap_eV": 6.79, "stable_charges": [1, -1], "further_charges_may_be_stable": true, "transition_levels": [{"charges": "+1/-1", "above_valence_band_eV": 5.25, "below_conduction_band_eV": 1.54}], "formation_energy_with_fermi_level_at_valence_band_top_eV": {"+1": -3.25, "0": 2.03, "-1": 7.25}, "formation_energy_with_fermi_level_in_mid_gap_eV": 0.14, "growth_for_these_energies": {"favours_the_defect": "most", "chemical_potentials_from_elements_at_0_K_eV": {"La": -5.97, "Sr": -4.85}, "in_equilibrium_with": ["elemental C", "solid SrCO₃ from the Materials Project", "solid La₂(CO₃)₃ from our own calculations", "solid La₂O₂(CO₃) from the Materials Project"]}, "capture_of_a_carrier": {"charge_before": -1, "captures": "hole", "zero_phonon_line_eV": 5.22, "relaxation_energy_eV": 1.95, "mean_phonon_energy_meV": 90, "huang_rhys_factor": null, "classical_barrier_to_nonradiative_capture_eV": 1.37, "emission_peak_if_radiative_eV": 3.27, "emission_width_at_300_K_eV": 1.02}}, "structure": {"cell": {"a": 5.246, "b": 6.393, "c": 7.343}, "sites": [["Sr", "2a", 0, 0.1115, 0], ["Ca", "2b", 0.5, 0.4823, 0.2947], ["C", "2a", 0, 0.4139, 0.5835], ["C", "2b", 0.5, 0.0383, 0.3222], ["O", "2a", 0, 0.2436, 0.6702], ["O", "2b", 0.5, 0.1504, 0.881], ["O", "4c", 0.211, 0.4923, 0.041], ["O", "4c", 0.2884, 0.1372, 0.2967]], "relaxed_in": "r²SCAN", "starting_structure": "a calculated one from the Materials Project"}, "ground_state": {"method": "r²SCAN", "program": "our DFT code", "energy_above_hull_meV_per_atom": 3, "magnetic_order": "none"}, "notes_on_the_results": {"notes": ["Aligned by the mean electrostatic potential, HSE06's valence-band top lies 0.88 eV below r²SCAN's, and its conduction-band bottom 0.43 eV above r²SCAN's, whose gap is 5.48 eV with the supercell's settings. Unless it is said below, a deep level stays put while those edges move, so its depth changes by that edge's shift.", "The level (+1/−1) takes more than one electron at once, but there the charge 0 lies 0.03 eV higher, so near that a negative U isn't shown.", "At a charge of +1, it has 10 O at 2.48 to 2.70 Å and 3 C at 3.05 Å, where Sr had 10 O at 2.56 to 2.78 Å and 3 C at 3.09 Å. At a charge of −1, it has 8 O at 2.33 to 2.69 Å and 4 C at 2.81 to 3.07 Å, where Sr had 10 O at 2.56 to 2.78 Å and 3 C at 3.09 Å (of which 2 O are now 2.93 Å away), and lies 0.4 Å off the site.", "These energies put the crystal 3 meV per atom above its competing phases of other formulas, which is within the functional's error, so it is taken as level with them, which narrows the chemical potentials' range or fixes them.", "At a charge of −1 the defect can capture a hole from the valence-band top, which frees 5.22 eV. The atoms then move, by 6.9 amu^½ Å in mass-weighted distance, and give 1.95 eV to phonons, so the emission peaks at 3.27 eV. Of that relaxation, 0.40 eV is the correction for the cell's size, mostly for the ions' polarisation beyond it. The motion and its forces are only those within the cell. By the forces that set off that motion, the phonons' mean energy is 90 meV, and so the Huang–Rhys factor is 22. That makes the band 0.99 eV wide at half its height in the cold, and 1.02 eV at 300 K. The two states' parabolas cross 1.4 eV up, which is the classical barrier to capture without light. Any error in HSE06's gap passes into these energies. This capture is at the level (0/−1), 5.22 eV above the valence-band top and 1.57 eV below the conduction-band bottom. That isn't among the levels above, since the state at a charge of 0 misses being stable by 0.03 eV where it comes nearest. In that state, with one unpaired electron and 49% of the atoms' spin on one C, it has 10 O at 2.50 to 2.70 Å and 3 C at 2.85 to 3.09 Å, where Sr had 10 O at 2.56 to 2.78 Å and 3 C at 3.09 Å. Stiff modes rule the phonons' mean energy, and far softer ones the atoms' motion, so that Huang–Rhys factor can't be trusted. The hole is taken from its band's edge, though by this method it first traps itself in this crystal, by 0.97 eV, which would lower the zero-phonon line by as much. In our tests in GaN, this method's emission peaks were 0.15 to 0.9 eV too low.", "O₂ is taken as no richer than at 1000 K and 1 bar, and all else is at 0 K. With the Fermi level less than 3.25 eV above the valence-band top its energy is below zero, so it would form until it had pushed the Fermi level back."]}, "run_times": {"this_property": ["Our DFT code, r²SCAN single point (20 atoms, 54 k-points): 20 s on 4 vCPUs (AMD EPYC).", "Our DFT code, HSE06 single point with band energies (20 atoms, 24 k-points, bands at 2 k-points): 55 s on 16 vCPUs (AMD EPYC).", "Our DFT code, r²SCAN single point with band energies (20 atoms, 72 k-points, bands at 4 k-points): 20 s on 4 vCPUs (AMD EPYC).", "Our DFT code, r²SCAN DFPT Γ-point phonons, permittivity and Born charges with their ground state (20 atoms, 54 k-points, further k-points of its own for the field's response): 51 s on 16 vCPUs (AMD EPYC).", "pydefect, finite-size charge corrections, 11 runs: 2 to 3 s each on 4 vCPUs, summing to 26 s.", "Its runs, timed or not, include those on the perfect crystal, and any on an element, but not those behind its hull of competing phases."]}}